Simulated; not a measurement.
{"formula": "BiCrIrO6", "space_group": "P4_2nm", "property": "relaxed structure and formation energy", "method": {"name": "r²SCAN+U (U = 1 eV on Cr)", "program": "The DFT code, and the DFT code for spin–orbit coupling, in r²SCAN's locally collinear form", "known_error": "On oxides and halides with a U in our tests, it missed measured formation enthalpies by 0.03 eV per atom and volumes by 1% on average. Its competing phases and elements may have used any of our builds. Put on one zero, their energies agreed within 0.13 meV per atom in nine of ten, but about one magnetic run in fifty ended in another state."}, "notes": ["A learned potential took the relaxation's first steps, and DFT finished it. No distortion of lower symmetry was looked for, except any that an order of spins or orbitals brings, so the crystal may be unstable against one.", "The values with spin–orbit coupling rest on a further run, with no atom moved and the spins started along c. All the others leave it out. In our tests on four compounds of Pb, formation energies lay 0.12 eV per atom below measured enthalpies on average without the coupling, and 0.03 below with it.", "The hull is built from a list of measured and predicted phases of these elements, in the same method. Most of those were relaxed by a learned potential and then loosely by DFT, which in a few left the potential's cell as it was.", "The energies of the metals with a U, and of O₂, F₂ and Cl₂, each have a shift that is fitted to measured formation enthalpies.", "The states at the Fermi level are averaged over about 0.1 eV.", "A label such as O1 counts that element's sites, in the structure's order.", "The formation energy is relative to rhombohedral Bi, Cr's fitted energy, fcc Ir and O₂'s fitted energy.", "Our list of phases has no other structure of this formula, so none was compared.", "The magnetic orders were compared without spin–orbit coupling, which is strong on Ir, and can change which is lowest.", "r²SCAN+U can choose the wrong magnetic order, or give one to a crystal that really has none."], "caution": "Some of these results are doubtful; see the notes after them.", "values": {"formation_energy_eV_per_atom": -1.397, "energy_above_hull_meV_per_atom": 101, "band_gap_eV": 0.0, "states_at_fermi_level_per_eV_per_atom": 0.08, "unenhanced_sommerfeld_coefficient_mJ_per_K2_per_mol_of_atoms": 0.2, "density_g_per_cm3": 8.77, "volume_Å3_per_atom": 11.56, "magnetic_order": "ferrimagnetic", "kind_of_order_is_decided_in_this_method": true, "net_moment_μB_per_formula_unit": 1.95, "formation_energy_with_spin_orbit_eV_per_atom": -1.356, "band_gap_with_spin_orbit_eV": 0.0, "states_at_fermi_level_with_spin_orbit_per_eV_per_atom": 0.08, "dimensions_of_bonding": 3, "is_polar": true, "nearest_neighbours_Å": {"Ir–O": 1.96, "Cr–O": 1.97, "Bi–O": 2.13}, "neighbours": {"Bi": "6 O (2 at 2.13, 2 at 2.15 and 2 at 2.16 Å) [BiO₆ octahedron, angles 75 to 104°]", "Cr": "6 O (2 at 1.97, 2 at 1.99 and 2 at 2.00 Å) [CrO₆ octahedron, angles 73 to 101°]", "Ir": "6 O (2 at 1.96, 2 at 1.98 and 2 at 2.00 Å) [IrO₆ octahedron, angles 72 to 103°]", "O1": "1 Cr at 1.97 Å, 1 Ir at 2.00 Å and 1 Bi at 2.13 Å", "O2": "1 Ir at 1.98 Å, 1 Cr at 1.99 Å and 1 Bi at 2.15 Å", "O3": "1 Ir at 1.96 Å, 1 Cr at 2.00 Å and 1 Bi at 2.16 Å"}, "shortest_distances_of_other_pairs_Å": {"Bi–Cr": 3.18, "Bi–Ir": 3.18, "Cr–Ir": 3.2}, "lowest_mixture_of_other_formulas": [{"formula": "CrIr2O6", "space_group": "P4_2/mnm", "share_of_atoms": 0.5, "formation_energy_eV_per_atom": -1.424, "structure_is_from": "our own calculations"}, {"formula": "Bi6Cr2O15", "space_group": "Ccc2", "share_of_atoms": 0.383, "formation_energy_eV_per_atom": -1.566, "structure_is_from": "the Materials Project"}, {"formula": "Bi2Cr4O15", "space_group": "P-1", "share_of_atoms": 0.117, "formation_energy_eV_per_atom": -1.592}], "energy_above_that_mixture_meV_per_atom": 101}, "structure": {"cell": {"a": 4.664, "c": 9.565}, "sites": [["Bi", "2a", 0, 0, 0], ["Cr", "2a", 0, 0, 0.3324], ["Ir", "2a", 0, 0, 0.6674], ["O", "4c", 0.1778, 0.1778, 0.498], ["O", "4c", 0.1986, 0.1986, 0.8223], ["O", "4c", 0.2035, 0.2035, 0.1775]], "relaxed_in": "r²SCAN+U (U = 1 eV on Cr)", "before_relaxation": {"source": "a calculated one from the Alexandria database", "space_group": "P4_2nm", "cell": {"a": 4.766, "c": 9.709}, "sites": [["Bi", "2a", 0, 0, 0], ["Cr", "2a", 0, 0, 0.3326], ["Ir", "2a", 0, 0, 0.6668], ["O", "4c", 0.1747, 0.1747, 0.5], ["O", "4c", 0.1985, 0.1985, 0.8187], ["O", "4c", 0.2081, 0.2081, 0.1787]]}}, "notes_on_the_results": {"notes": ["Through its 6 O, Bi shares edges with 1 Cr and 1 Ir, and corners with 4 Cr and 4 Ir. Through its 6 O, Cr shares edges with 1 Bi and 1 Ir, and corners with 4 Bi and 4 Ir. Through its 6 O, Ir shares edges with 1 Bi and 1 Cr, and corners with 4 Bi and 4 Cr.", "Occupations of the d shells' natural orbitals, out of 1 for each spin, with U = 1 eV on Cr: Cr, majority 0.96 × 2, 0.95, 0.31 × 2 and minority 0.23 × 2, 0.11, 0.10, 0.06.", "The electrons with a U may settle in several states, and this is the lowest that a search found in this cell.", "It has no gap, as the valence and conduction bands overlap, by at least 0.46 eV.", "With spin–orbit coupling it has no gap, as the valence and conduction bands, of both spins together, overlap by at least 0.27 eV. Without it there is none, as they overlap by at least 0.46 eV. The two overlaps come from different k-points, so a change in them needn't all be the coupling's.", "The crystal comes out as a metal with its U, which suits insulators: a U favours moments, and an order of charges or orbitals that would open a gap can be missed.", "That build's U acts on slightly different orbitals, and its runs started from the ground state's moments, but not from its filling of the orbitals. Of the runs with and without the coupling, the DFT code warned, as it usually does for a metal with a U, that a state with another order of spins, orbitals or charges may be lower and have a gap.", "With spin–orbit coupling, Ir's spin density can point many ways within each atom, and r²SCAN has no unique form for that. The run with it takes the locally collinear form, which follows the spin's direction at each point. The gap and Ir's spin can depend strongly on that choice, and on the code. The projected form, which is the DFT code's default and takes only the spin along one axis, tends to give narrower gaps, and the multicollinear form wider ones. None is known to be the most accurate. We haven't tested this form's energies or densities of states against another code."]}, "run_times": {"relaxation_and_ground_state": ["The learned potential PET-OMat, first guess at the structure, which DFT may not use (18 atoms): 8 s on 4 vCPUs (Intel Xeon).", "r²SCAN+U single point, 11 runs (18 atoms): from 12 s (100 k-points, light settings) to 29 s (100 k-points, spin-polarised, light settings) on 4 vCPUs (AMD EPYC), summing to 3.9 min.", "r²SCAN+U single point, 13 runs (spin-polarised): from 14 s (36 atoms, 75 k-points, light settings) to 44 s (36 atoms, 243 k-points) on 16 vCPUs, summing to 5.5 min.", "r²SCAN+U search for the lowest filling of the orbitals, 2 runs (18 atoms, spin-polarised, light settings): 15 s (16 k-points) and 57 s (18 k-points) on 4 vCPUs (AMD EPYC).", "r²SCAN+U relaxation, 4 runs: from 27 s (18 atoms, 192 k-points, 8 steps) to 48 s (36 atoms, 100 k-points, spin-polarised, 5 steps) on 16 vCPUs (AMD EPYC), summing to 2.3 min.", "r²SCAN+U single point with band energies, 4 runs (18 atoms, 486 k-points, spin-polarised): from 25 s (bands at 6 k-points) to 94 s (bands at 337 k-points) on 16 vCPUs (AMD EPYC), summing to 3.3 min.", "r²SCAN+U single point with band energies (18 atoms, 147 k-points, bands at 12 k-points, with the density of states on a finer mesh, spin-polarised): 8.3 min on 4 vCPUs (Intel Xeon).", "r²SCAN+U+SOC single point with band energies (18 atoms, 147 k-points, bands at 12 k-points, with a search for the band edges over many further k-points, with the density of states on a finer mesh): 28 min on 4 vCPUs (Intel Xeon).", "Together these used 5.7 vCPU-hours."]}}